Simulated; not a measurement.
{"material": "β-Al₀.₅Ga₁.₅O₃/β-AlGaO₃ on β-Ga₂O₃(−201)", "family": "junctions of β-Ga₂O₃'s alloys", "design": {"substrate": "beta-Ga2O3", "face": "-201", "first": "beta-Al0.5Ga1.5O3", "second": "beta-AlGaO3"}, "junction": "β-Al₀.₅Ga₁.₅O₃/β-AlGaO₃ on β-Ga₂O₃(−201)", "structure": "β-gallia", "substrate": "β-Ga₂O₃", "face": "(−201)", "method": {"program": "dft", "version": "0.2.0 for most permittivities and relaxations of superlattices", "settings": "PAW at 520 eV. Each layer is relaxed in r²SCAN as a strained bulk crystal. Its band edges are those of a dielectric-dependent hybrid, which is PBE0 with its share of exact exchange set once to the inverse of the layer's electronic permittivity in r²SCAN. r²SCAN adds the shifts from a finer k-mesh and from spin–orbit coupling. The potentials at the atoms of an r²SCAN superlattice line up the two layers, whose middles are held while the interfaces relax, and the barriers are the mean of its two interfaces'."}, "check_against_measurements": {"summary": "The barrier for electrons was compared with 10 measured junctions of β-(Al,Ga)₂O₃ on β-Ga₂O₃ (Bhuiyan et al., 2020, 2021 and 2023; Wakabayashi et al., 2018), each a valence offset from photoemission plus measured gaps, with up to 52% Al, which was rounded to eighths. Its mean error was 0.07 eV in a value and 0.12 eV in a change between two junctions, but nine of the ten come from one laboratory and are uncertain by 0.15 to 0.2 eV, and four are on (100), which isn't offered here since its calculated value depends by up to 0.2 eV on where the alloy's cell is cut. The barrier for holes, on which the type of alignment rests, failed its check, and the face's effect, alloys with In or more Al, other substrates and the gaps are unchecked.", "properties": {"barrier for electrons": {"bar": "met", "least_change_taken_as_resolved": "0.2 eV"}}, "failed": {"barrier for holes": "an error in a change of 0.133 eV, against a bar of 0.06 and 0.125 for predicting no change"}}, "warnings": "An alloy is one small ordered cell, the interfaces are undoped, and the atoms don't vibrate. Whether a layer could be grown, or would relax its strain, separate or take another structure, is untested.", "definitions": "The barrier for electrons is the second layer's conduction edge less the first's, and that for holes is the first's valence edge less the second's. Of the four methods, the last is the result, and the only one that the check against measurements speaks of. The substrate only sets the lattice in the plane. Strain is positive under tension, against a lattice that in an alloy is interpolated linearly between calculated ones.", "barriers_from_the_first_layer_into_the_second_eV": {"r²SCAN": {"electrons": 0.454, "holes": 0.023}, "HSE06": {"electrons": 0.427, "holes": 0.042}, "dielectric-dependent hybrid": {"electrons": 0.492, "holes": 0.153}, "that hybrid with spin–orbit coupling": {"electrons": 0.492, "holes": 0.153}}, "calculated_alignment": "straddling (type I)", "layers": [{"material": "β-Al₀.₅Ga₁.₅O₃", "is_an_ordered_model_of_an_alloy": true, "strains_along_the_cell_vectors_in_the_plane_percent": [0.95, 1.06], "principal_strains_in_the_plane_percent": [0.95, 1.06], "strain_along_the_growth_percent": -0.75, "mean_bonds_A": {"Al–O": 1.952, "Ga–O": 2.0, "Ga–O in tetrahedra": 1.849}, "electronic_permittivity_r2scan": 3.57, "share_of_exact_exchange": 0.28, "orbitals_of_the_edges_r2scan": {"valence": {"O 2p": 0.984, "Ga 3d": 0.01}, "conduction": {"O 2s": 0.305, "O 2p": 0.045, "Al 3s": 0.078, "Ga 4s": 0.562, "Ga 4p": 0.009}}, "gap_eV": {"r²SCAN": 3.244, "HSE06": 4.371, "dielectric-dependent hybrid": 5.409, "that hybrid with spin–orbit coupling": 5.409}, "structure_before_relaxing_A": {"symbols": ["O", "O", "O", "O", "O", "O", "O", "O", "O", "O", "O", "O", "Al", "Ga", "Al", "Ga", "Ga", "Ga", "Ga", "Ga"], "cell": [[14.736743, 0.0, 0.0], [0.0, 3.039, 0.0], [3.377972, 0.0, 4.624077]], "positions": [[3.282477, 0.0, 1.003425], [10.650848, 1.5195, 1.003425], [13.048335, 0.0, 1.017297], [5.679963, 1.5195, 1.017297], [8.204587, 0.0, 1.22538], [15.572959, 1.5195, 1.22538], [9.910128, 0.0, 3.398696], [2.541756, 1.5195, 3.398696], [5.066381, 0.0, 3.60678], [12.434753, 1.5195, 3.60678], [14.832239, 0.0, 3.620652], [7.463867, 1.5195, 3.620652], [5.030761, 0.0, 0.027744], [12.399132, 1.5195, 0.027744], [13.083955, 0.0, 4.596332], [5.715583, 1.5195, 4.596332], [14.710956, 0.0, 1.78027], [7.342584, 1.5195, 1.78027], [3.40376, 0.0, 2.843807], [10.772131, 1.5195, 2.843807]]}, "structure_after_relaxing_A": {"symbols": ["O", "O", "O", "O", "O", "O", "O", "O", "O", "O", "O", "O", "Al", "Ga", "Al", "Ga", "Ga", "Ga", "Ga", "Ga"], "cell": [[14.736743, 0.0, 0.0], [0.0, 3.039, 0.0], [3.438344, 0.0, 4.616815]], "positions": [[3.378862, -0.0, 0.982559], [10.616387, 1.5195, 1.002012], [13.048662, 0.0, 1.018522], [5.714154, 1.5195, 0.951101], [8.254055, -0.0, 1.183468], [15.601822, 1.5195, 1.215454], [9.921033, 0.0, 3.433347], [2.573265, 1.5195, 3.401361], [5.126425, -0.0, 3.598293], [12.460933, 1.5195, 3.665714], [14.796225, 0.0, 3.634257], [7.5587, 1.5195, 3.614803], [5.054068, 0.0, 0.006472], [12.36268, 1.5195, 0.022532], [13.121019, -0.0, 4.610343], [5.812408, 1.5195, 4.594283], [14.721225, 0.0, 1.770674], [7.374949, 1.5195, 1.746745], [3.453862, -0.0, 2.846142], [10.800138, 1.5195, 2.87007]]}}, {"material": "β-AlGaO₃", "is_an_ordered_model_of_an_alloy": true, "strains_along_the_cell_vectors_in_the_plane_percent": [1.9, 2.19], "principal_strains_in_the_plane_percent": [1.9, 2.19], "strain_along_the_growth_percent": -1.43, "mean_bonds_A": {"Al–O": 1.955, "Ga–O in tetrahedra": 1.854}, "electronic_permittivity_r2scan": 3.38, "share_of_exact_exchange": 0.296, "orbitals_of_the_edges_r2scan": {"valence": {"O 2p": 0.984, "Ga 3d": 0.009}, "conduction": {"O 2s": 0.307, "O 2p": 0.055, "Al 3s": 0.213, "Ga 4s": 0.422}}, "gap_eV": {"r²SCAN": 3.721, "HSE06": 4.841, "dielectric-dependent hybrid": 6.053, "that hybrid with spin–orbit coupling": 6.054}, "structure_before_relaxing_A": {"symbols": ["O", "O", "O", "O", "O", "O", "O", "O", "O", "O", "O", "O", "Al", "Al", "Al", "Al", "Ga", "Ga", "Ga", "Ga"], "cell": [[14.736743, 0.0, 0.0], [0.0, 3.039, 0.0], [3.330335, 0.0, 4.558076]], "positions": [[3.272139, 0.0, 0.989102], [10.640511, 1.5195, 0.989102], [13.037854, 0.0, 1.002777], [5.669483, 1.5195, 1.002777], [8.191964, 0.0, 1.20789], [15.560335, 1.5195, 1.20789], [9.875115, 0.0, 3.350186], [2.506743, 1.5195, 3.350186], [5.029224, 0.0, 3.555299], [12.397596, 1.5195, 3.555299], [14.794939, 0.0, 3.568973], [7.426567, 1.5195, 3.568973], [5.030475, 0.0, 0.027348], [12.398847, 1.5195, 0.027348], [13.036604, 0.0, 4.530727], [5.668232, 1.5195, 4.530727], [14.692616, 0.0, 1.754859], [7.324244, 1.5195, 1.754859], [3.374463, 0.0, 2.803217], [10.742835, 1.5195, 2.803217]]}, "structure_after_relaxing_A": {"symbols": ["O", "O", "O", "O", "O", "O", "O", "O", "O", "O", "O", "O", "Al", "Al", "Al", "Al", "Ga", "Ga", "Ga", "Ga"], "cell": [[14.736743, 0.0, 0.0], [0.0, 3.039, 0.0], [3.449676, 0.0, 4.547527]], "positions": [[3.325463, -0.0, 0.968839], [10.693835, 1.5195, 0.968839], [13.058429, -0.0, 0.946653], [5.690057, 1.5195, 0.946653], [8.270512, -0.0, 1.162664], [15.638884, 1.5195, 1.162664], [9.915907, -0.0, 3.384862], [2.547535, 1.5195, 3.384862], [5.12799, -0.0, 3.600874], [12.496362, 1.5195, 3.600874], [14.860956, -0.0, 3.578687], [7.492584, 1.5195, 3.578687], [5.008453, -0.0, 0.016292], [12.376825, 1.5195, 0.016292], [13.177966, -0.0, 4.531235], [5.809594, 1.5195, 4.531235], [14.737211, -0.0, 1.708095], [7.368839, 1.5195, 1.708095], [3.449208, -0.0, 2.839431], [10.81758, 1.5195, 2.839431]]}}], "superlattice": {"thicknesses_A": {"β-Al₀.₅Ga₁.₅O₃": 13.9, "β-AlGaO₃": 13.6}, "atoms_held": [1, 4, 7, 10, 13, 16, 19, 22, 25, 28, 31, 34, 37, 40, 43, 46, 49, 52, 55, 58, 61, 64, 67, 70, 73, 76, 79, 82, 85, 88, 91, 94, 97, 100, 103, 106, 109, 112, 115, 118], "structure_before_relaxing_A": {"symbols": ["O", "O", "O", "O", "O", "O", "O", "O", "O", "O", "O", "O", "O", "O", "O", "O", "O", "O", "O", "O", "O", "O", "O", "O", "O", "O", "O", "O", "O", "O", "O", "O", "O", "O", "O", "O", "Al", "Al", "Al", "Ga", "Ga", "Ga", "Al", "Al", "Al", "Ga", "Ga", "Ga", "Ga", "Ga", "Ga", "Ga", "Ga", "Ga", "Ga", "Ga", "Ga", "Ga", "Ga", "Ga", "O", "O", "O", "O", "O", "O", "O", "O", "O", "O", "O", "O", "O", "O", "O", "O", "O", "O", "O", "O", "O", "O", "O", "O", "O", "O", "O", "O", "O", "O", "O", "O", "O", "O", "O", "O", "Al", "Al", "Al", "Al", "Al", "Al", "Al", "Al", "Al", "Al", "Al", "Al", "Ga", "Ga", "Ga", "Ga", "Ga", "Ga", "Ga", "Ga", "Ga", "Ga", "Ga", "Ga"], "cell": [[14.736743, 0.0, 0.0], [0.0, 3.039, 0.0], [5.927317, 0.0, 27.493026]], "positions": [[3.378862, 0.0, 0.982559], [6.817206, 0.0, 5.599374], [10.25555, 0.0, 10.216189], [10.616387, 1.5195, 1.002012], [14.054731, 1.5195, 5.618827], [2.756332, 1.5195, 10.235642], [13.048662, 0.0, 1.018522], [1.750263, 0.0, 5.635337], [5.188607, 0.0, 10.252152], [5.714154, 1.5195, 0.951101], [9.152498, 1.5195, 5.567916], [12.590842, 1.5195, 10.184731], [8.254055, 0.0, 1.183468], [11.692399, 0.0, 5.800283], [15.130743, 0.0, 10.417098], [0.865079, 1.5195, 1.215454], [4.303423, 1.5195, 5.832269], [7.741767, 1.5195, 10.449084], [9.921033, 0.0, 3.433347], [13.359377, 0.0, 8.050162], [16.797721, 0.0, 12.666977], [2.573265, 1.5195, 3.401361], [6.011609, 1.5195, 8.018176], [9.449953, 1.5195, 12.634991], [5.126425, 0.0, 3.598293], [8.564769, 0.0, 8.215108], [12.003113, 0.0, 12.831923], [12.460933, 1.5195, 3.665714], [15.899277, 1.5195, 8.282529], [4.600878, 1.5195, 12.899344], [14.796225, 0.0, 3.634257], [3.497826, 0.0, 8.251072], [6.93617, 0.0, 12.867887], [7.5587, 1.5195, 3.614803], [10.997044, 1.5195, 8.231618], [14.435388, 1.5195, 12.848433], [5.054068, 0.0, 0.006472], [8.492412, 0.0, 4.623287], [11.930756, 0.0, 9.240102], [12.36268, 1.5195, 0.022532], [1.064281, 1.5195, 4.639347], [4.502625, 1.5195, 9.256162], [13.121019, 0.0, 4.610343], [16.559363, 0.0, 9.227158], [5.260964, 0.0, 13.843973], [5.812408, 1.5195, 4.594283], [9.250752, 1.5195, 9.211098], [12.689096, 1.5195, 13.827913], [14.721225, 0.0, 1.770674], [3.422826, 0.0, 6.387489], [6.86117, 0.0, 11.004304], [7.374949, 1.5195, 1.746745], [10.813293, 1.5195, 6.36356], [14.251637, 1.5195, 10.980375], [3.453862, 0.0, 2.846142], [6.892206, 0.0, 7.462957], [10.33055, 0.0, 12.079772], [10.800138, 1.5195, 2.87007], [14.238482, 1.5195, 7.486885], [2.940083, 1.5195, 12.1037], [13.640495, 0.0, 14.819284], [17.090171, 0.0, 19.366811], [5.803104, 0.0, 23.914338], [6.272124, 1.5195, 14.819284], [9.7218, 1.5195, 19.366811], [13.171476, 1.5195, 23.914338], [8.636718, 0.0, 14.797098], [12.086394, 0.0, 19.344625], [15.53607, 0.0, 23.892152], [16.005089, 1.5195, 14.797098], [4.718022, 1.5195, 19.344625], [8.167698, 1.5195, 23.892152], [3.848801, 0.0, 15.013109], [7.298477, 0.0, 19.560636], [10.748153, 0.0, 24.108163], [11.217173, 1.5195, 15.013109], [14.666849, 1.5195, 19.560636], [18.116525, 1.5195, 24.108163], [5.494196, 0.0, 17.235307], [8.943872, 0.0, 21.782834], [12.393548, 0.0, 26.330361], [12.862567, 1.5195, 17.235307], [16.312243, 1.5195, 21.782834], [19.761919, 1.5195, 26.330361], [15.443022, 0.0, 17.451319], [18.892698, 0.0, 21.998846], [7.605631, 0.0, 26.546373], [8.074651, 1.5195, 17.451319], [11.524327, 1.5195, 21.998846], [14.974003, 1.5195, 26.546373], [10.439245, 0.0, 17.429132], [13.888921, 0.0, 21.976659], [17.338597, 0.0, 26.524186], [17.807616, 1.5195, 17.429132], [6.520549, 1.5195, 21.976659], [9.970225, 1.5195, 26.524186], [15.323485, 0.0, 13.866737], [4.036418, 0.0, 18.414264], [7.486094, 0.0, 22.961791], [7.955114, 1.5195, 13.866737], [11.40479, 1.5195, 18.414264], [14.854466, 1.5195, 22.961791], [8.756255, 0.0, 18.38168], [12.205931, 0.0, 22.929207], [15.655607, 0.0, 27.476734], [16.124626, 1.5195, 18.38168], [19.574302, 1.5195, 22.929207], [8.287235, 1.5195, 27.476734], [10.3155, 0.0, 15.55854], [13.765176, 0.0, 20.106067], [17.214852, 0.0, 24.653594], [17.683871, 1.5195, 15.55854], [6.396804, 1.5195, 20.106067], [9.84648, 1.5195, 24.653594], [13.76424, 0.0, 16.689876], [17.213916, 0.0, 21.237403], [5.926849, 0.0, 25.78493], [6.395869, 1.5195, 16.689876], [9.845545, 1.5195, 21.237403], [13.295221, 1.5195, 25.78493]]}, "structure_after_relaxing_A": {"symbols": ["O", "O", "O", "O", "O", "O", "O", "O", "O", "O", "O", "O", "O", "O", "O", "O", "O", "O", "O", "O", "O", "O", "O", "O", "O", "O", "O", "O", "O", "O", "O", "O", "O", "O", "O", "O", "Al", "Al", "Al", "Ga", "Ga", "Ga", "Al", "Al", "Al", "Ga", "Ga", "Ga", "Ga", "Ga", "Ga", "Ga", "Ga", "Ga", "Ga", "Ga", "Ga", "Ga", "Ga", "Ga", "O", "O", "O", "O", "O", "O", "O", "O", "O", "O", "O", "O", "O", "O", "O", "O", "O", "O", "O", "O", "O", "O", "O", "O", "O", "O", "O", "O", "O", "O", "O", "O", "O", "O", "O", "O", "Al", "Al", "Al", "Al", "Al", "Al", "Al", "Al", "Al", "Al", "Al", "Al", "Ga", "Ga", "Ga", "Ga", "Ga", "Ga", "Ga", "Ga", "Ga", "Ga", "Ga", "Ga"], "cell": [[14.736743, 0.0, 0.0], [0.0, 3.039, 0.0], [5.927317, 0.0, 27.493026]], "positions": [[3.328638, -0.0, 0.980174], [6.817206, 0.0, 5.599373], [10.248342, -0.0, 10.226007], [10.621317, 1.5195, 1.012615], [14.054731, 1.5195, 5.618827], [2.758604, 1.5195, 10.233211], [13.071292, 0.0, 1.030917], [1.750263, 0.0, 5.635337], [5.189803, -0.0, 10.25595], [5.686075, 1.5195, 0.969453], [9.152498, 1.5195, 5.567916], [12.590678, 1.5195, 10.179609], [8.2408, 0.0, 1.189059], [11.692399, 0.0, 5.800283], [15.132604, -0.0, 10.415848], [0.920252, 1.5195, 1.198391], [4.303423, 1.5195, 5.832269], [7.737069, 1.5195, 10.43979], [9.919171, 0.0, 3.434597], [13.359377, 0.0, 8.050162], [16.810975, -0.0, 12.661386], [2.577964, 1.5195, 3.410655], [6.011609, 1.5195, 8.018176], [9.39478, 1.5195, 12.652053], [5.125229, 0.0, 3.594495], [8.564769, 0.0, 8.215108], [11.980483, -0.0, 12.819528], [12.461097, 1.5195, 3.670836], [15.899277, 1.5195, 8.282529], [4.628958, 1.5195, 12.880992], [14.803433, 0.0, 3.624438], [3.497826, 0.0, 8.251071], [6.986394, 0.0, 12.870271], [7.556428, 1.5195, 3.617234], [10.997044, 1.5195, 8.231618], [14.430458, 1.5195, 12.83783], [5.015174, -0.0, 0.032694], [8.492412, 0.0, 4.623287], [11.928364, -0.0, 9.242758], [12.372783, 1.5195, 0.035923], [1.064281, 1.5195, 4.639347], [4.504946, 1.5195, 9.255684], [13.123411, 0.0, 4.607686], [16.559363, 0.0, 9.227158], [5.299858, 0.0, 13.817751], [5.810086, 1.5195, 4.594761], [9.250752, 1.5195, 9.211098], [12.678992, 1.5195, 13.814522], [14.761254, 0.0, 1.754919], [3.422826, 0.0, 6.387488], [6.865428, 0.0, 11.005747], [7.359941, 1.5195, 1.752111], [10.813293, 1.5195, 6.36356], [14.250105, 1.5195, 10.970345], [3.449604, -0.0, 2.844697], [6.892206, 0.0, 7.462956], [10.290521, -0.0, 12.095526], [10.80167, 1.5195, 2.8801], [14.238482, 1.5195, 7.486885], [2.955091, 1.5195, 12.098334], [13.692476, 0.0, 14.822132], [17.090171, 0.0, 19.366811], [5.808453, 0.0, 23.905862], [6.26703, 1.5195, 14.808203], [9.7218, 1.5195, 19.366811], [13.168446, 1.5195, 23.916276], [8.616602, 0.0, 14.781938], [12.086394, 0.0, 19.344625], [15.533451, 0.0, 23.888963], [16.034958, 1.5195, 14.777786], [4.718022, 1.5195, 19.344625], [8.166843, 1.5195, 23.897778], [3.862473, -0.0, 15.009163], [7.298477, 0.0, 19.560636], [10.744765, 0.0, 24.108233], [11.162088, 1.5195, 15.029218], [14.666849, 1.5195, 19.560636], [18.119004, 1.5195, 24.115546], [5.497584, -0.0, 17.235238], [8.943872, 0.0, 21.782834], [12.379876, 0.0, 26.334308], [12.860088, 1.5195, 17.227925], [16.312243, 1.5195, 21.782834], [19.817004, 1.5195, 26.314253], [15.445641, -0.0, 17.454508], [18.892698, 0.0, 21.998846], [7.625748, -0.0, 26.561533], [8.075506, 1.5195, 17.445693], [11.524327, 1.5195, 21.998846], [14.944135, 1.5195, 26.565685], [10.433896, -0.0, 17.437609], [13.888921, 0.0, 21.976659], [17.286616, -0.0, 26.521338], [17.810646, 1.5195, 17.427195], [6.520549, 1.5195, 21.976659], [9.975319, 1.5195, 26.535268], [15.363572, -0.0, 13.840054], [4.036418, 0.0, 18.414264], [7.488272, 0.0, 22.958537], [7.943917, 1.5195, 13.852465], [11.40479, 1.5195, 18.414264], [14.852294, 1.5195, 22.961957], [8.754077, -0.0, 18.384934], [12.205931, 0.0, 22.929207], [15.61552, 0.0, 27.503417], [16.126798, 1.5195, 18.381513], [19.574302, 1.5195, 22.929207], [8.298432, 1.5195, 27.491006], [10.275515, -0.0, 15.573791], [13.765176, 0.0, 20.106067], [17.209415, 0.0, 24.652146], [17.699153, 1.5195, 15.554093], [6.396804, 1.5195, 20.106067], [9.847607, 1.5195, 24.664308], [13.769677, -0.0, 16.691325], [17.213916, 0.0, 21.237403], [5.966834, 0.0, 25.769679], [6.394742, 1.5195, 16.679163], [9.845545, 1.5195, 21.237403], [13.279939, 1.5195, 25.789378]]}}, "run_times": ["r²SCAN relaxation of a strained layer in the DFT code (20 atoms): 30 s on 16 vCPUs (Intel Xeon).", "r²SCAN bands and permittivity of a strained layer in the DFT code (20 atoms): 51 s on 16 vCPUs (AMD EPYC).", "r²SCAN, HSE06, dielectric-dependent hybrid and spin–orbit levels of a strained layer in the DFT code (20 atoms): 83 s on 16 vCPUs (AMD EPYC).", "r²SCAN relaxation of a strained layer in the DFT code (20 atoms): 27 s on 16 vCPUs (AMD EPYC).", "r²SCAN bands and permittivity of a strained layer in the DFT code (20 atoms): 119 s on 16 vCPUs (AMD EPYC).", "r²SCAN, HSE06, dielectric-dependent hybrid and spin–orbit levels of a strained layer in the DFT code (20 atoms): 31 s on 16 vCPUs (AMD EPYC).", "r²SCAN relaxation of the superlattice (120 atoms): 29 s on 16 vCPUs (AMD EPYC)."]}